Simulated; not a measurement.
{"formula": "PtTeSe4", "space_group": "C2/m", "property": "point defect", "of": {"defect": "Se vacancy", "site": ["Se", "4i", 0.1329, 0, 0.3474]}, "method": {"name": "r²SCAN+rVV10 supercell at one k-point, searched from several starting structures in PBEsol, corrected for its size, and set against HSE06's band edges", "program": "VASP 6.6.1, with our DFT code for the band edges and the permittivity, and pydefect 0.10.1 for the correction", "known_error": "Seven anion vacancies' levels were 0.6 eV from measured ones on average; formation energies were 0.5 eV off for Schottky and Frenkel pairs, nearly all in halides, and a like calculation of neutral oxygen vacancies was 0.8 eV off."}, "notes": ["The remaining notes are on the crystal's structure and ground state.", "Without spin–orbit coupling, a narrow gap in r²SCAN+rVV10 of a compound of Sb, Te, Hg or Tl can be too wide as well as too narrow."], "caution": "Some of these results are doubtful; see the notes after them.", "structure": {"cell": {"a": 12.075, "b": 3.797, "c": 6.588, "beta": 101.02}, "sites": [["Pt", "2a", 0, 0, 0], ["Te", "2d", 0, 0.5, 0.5], ["Se", "4i", 0.1329, 0, 0.3474], ["Se", "4i", 0.3791, 0, 0.0923]], "relaxed_in": "r²SCAN+rVV10", "starting_structure": "a calculated one from the Open Quantum Materials Database"}, "values": {"host_band_gap_eV": 0.43, "stable_charges": [0], "further_charges_may_be_stable": true, "transition_levels": [], "formation_energy_with_fermi_level_at_valence_band_top_eV": {"0": 0.85}, "formation_energy_with_fermi_level_in_mid_gap_eV": 0.85, "growth_for_these_energies": {"favours_the_defect": "most", "chemical_potentials_from_elements_at_0_K_eV": {"Se": -0.02}, "in_equilibrium_with": ["the phases into which the crystal would decompose, in its place", "elemental Te", "solid TeSe₂ from the Materials Project"]}, "opposite_growth": {"chemical_potentials_from_elements_at_0_K_eV": {"Se": 0.0}, "in_equilibrium_with": ["the phases into which the crystal would decompose, in its place", "elemental Se"], "adds_to_formation_energy_eV": 0.02}}, "ground_state": {"method": "r²SCAN+rVV10", "program": "our DFT code", "energy_above_hull_meV_per_atom": 63, "magnetic_order": "none"}, "notes_on_the_results": {"notes": ["Charges from +2 to 0 were calculated, in a supercell of 48 atoms whose images lie 10.1 Å apart. There, at one mean-value k-point, away from Γ, VASP relaxed seven defect structures with PBEsol, and then, with r²SCAN+rVV10, the best at each charge that the defect held. A relaxation stops, often at its first step in the second functional, once it is predicted to gain under 4 meV more in the first or 8 meV in the second, and that gain is counted. One that runs out of steps may have up to 50 meV left. The size correction (after Kumagai and Oba) uses a static permittivity of 13 to 63 by axis, from our DFT code's perturbation theory with r²SCAN. That functional gives this crystal a direct gap of only 0.40 eV, so the permittivity is a rough one, from a coarse k-mesh that avoids the points of high symmetry. Of two sites it is on the one that is lowest at a charge of +2, by 0.40 eV in PBEsol. Its other charges were started only there, and on another site its levels may differ.", "Aligned by the mean electrostatic potential, HSE06's valence-band top lies 0.12 eV below r²SCAN+rVV10's, and its conduction-band bottom 0.20 eV above r²SCAN+rVV10's, whose gap is 0.11 eV with the supercell's settings. These values leave out spin–orbit coupling, which widens the ground state's gap by 0.02 eV. Unless it is said below, a deep level stays put while those edges move, so its depth changes by that edge's shift.", "The defect is neutral at every Fermi level, with no level in the gap.", "At a charge of 0, its nearest Pt (at first 2.53 Å away) moves about 0.05 Å outwards, and its 2 nearest Te (at first 2.79 Å away) move about 0.15 Å inwards.", "These energies put the crystal 63 meV per atom above its competing phases of other formulas, so it is taken as level with them, which narrows the chemical potentials' range or fixes them.", "No run was made at a negative charge, since the search stops where PBEsol shows no level of the defect's own for more electrons, so such a state isn't ruled out.", "No growth is in equilibrium with so unstable a crystal. Its own atoms' chemical potentials are on average 0.06 eV higher than those that are used, and one element's may be many times that, which would shift the formation energies, but not the levels.", "The remaining notes are on the crystal's structure and ground state.", "The crystal's relaxation began in space group P-1 with 6 atoms in the primitive cell, and ended within 0.03 Å of the higher symmetry of space group C2/m."]}, "run_times": {"this_property": ["Our DFT code, r²SCAN single point, 2 runs (6 atoms): 6 s (72 k-points) and 15 s (288 k-points) on 4 vCPUs (AMD EPYC).", "Our DFT code, r²SCAN single point with band energies (6 atoms, 160 k-points, bands at 390 k-points): 10 s on 16 vCPUs (AMD EPYC).", "Our DFT code, r²SCAN single point with band energies, 2 runs (6 atoms, 160 k-points): 14 s (bands at 91 k-points) and 14 s (bands at 90 k-points) on 4 vCPUs (AMD EPYC).", "Our DFT code, HSE06 single point with band energies, 3 runs (6 atoms, 112 k-points): from 3.0 min (bands at 9 k-points) to 4.0 min (bands at 14 k-points) on 16 vCPUs (AMD EPYC), summing to 10 min.", "Our DFT code, HSE06 single point (6 atoms, 112 k-points): 87 s on 16 vCPUs (AMD EPYC).", "Our DFT code, r²SCAN single point with band energies (6 atoms, 128 k-points, bands at 4 k-points): 10 s on 4 vCPUs (AMD EPYC).", "Our DFT code, r²SCAN DFPT permittivity and Born charges with their ground state (6 atoms, 72 k-points): 91 s on 16 vCPUs (AMD EPYC).", "Our DFT code, r²SCAN DFPT Γ-point phonons with their ground state (6 atoms, 72 k-points): 4.5 min on 16 vCPUs (AMD EPYC).", "pydefect, finite-size charge corrections, 4 runs: 2 to 4 s each on 4 vCPUs (Intel Xeon), summing to 12 s.", "Its runs, timed or not, include those on the perfect crystal, and any on an element, but not those behind its hull of competing phases."]}}